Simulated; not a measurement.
{"series": "Capture at the (0/-1) level of v_Si in 4H-SiC, alone and with a neighbouring defect", "what_changes": "the neighbour", "about": "These values are gathered from the members' own records, and the series may have further members that aren't given here. A pair of members is compared in the methods that have both. The methods disagree on it if two put it in opposite orders, each by more than any stated margin, and it's otherwise too close to tell if one is within that margin. Signs are counted likewise. A percentage is null where the mean size is within the margin. Agreement between methods doesn't show that they're right.", "quantities": [{"quantity": "the level above the valence band, in eV", "methods_and_checks": ["DFT, in supercells of 120 to 224 sites, with the screened hybrid HSE06, r²SCAN with 1/ε∞ of exact exchange (DD-r²SCAN), the middle-range hybrid HISS and plain r²SCAN. Each has its own band edges and its own curves, along the line between the two charges' minima. A small v is a vacancy. HSE06's levels passed their lab check, missing 55 measured ones, mostly in Si, Ge and GaN, by 0.13 eV on average (10% of the gap), while HISS's and r²SCAN's failed it. HSE06's differences within a host missed by 0.14 eV, nearly their own mean size, its only three in oxides were about 0.4 eV too shallow, and no gate oxide or silicon nitride was checked."], "members": [{"member": "v_Si", "note": "It lies on the hexagonal site of Si. Its own record has further notes.", "DD-r²SCAN": 1.44}, {"member": "v_C–v_Si", "note": "It lies on the hexagonal site of Si and the quasi-cubic site of C. Its own record has further notes.", "DD-r²SCAN": 2.16, "HISS": 2.34, "r²SCAN": 1.62}, {"member": "v_Si–v_Si", "note": "It lies on the quasi-cubic site of Si and the quasi-cubic site of Si. Its own record has further notes. The search for starts, in HSE06 or r²SCAN, met a state well under its own lowest v_Si–v_Si(0), at this charge or another, in which the host had rearranged further or another defect had formed. That state wasn't taken as a start. The search for starts, in HSE06 or r²SCAN, met a state well under its own lowest v_Si–v_Si(-1), at this charge or another, in which the host had rearranged further or another defect had formed. That state wasn't taken as a start.", "DD-r²SCAN": 1.86, "r²SCAN": 1.3}, {"member": "v_Si–H_i", "note": "It lies on the hexagonal site of Si. Its own record has further notes.", "DD-r²SCAN": 1.68, "r²SCAN": 1.05}, {"member": "B_Si–v_Si", "note": "It lies on the hexagonal site of Si and the hexagonal site of Si. Its own record has further notes. The search for starts, in HSE06 or r²SCAN, met a state well under its own lowest B_Si–v_Si(0), at this charge or another, in which the host had rearranged further or another defect had formed. That state wasn't taken as a start.", "DD-r²SCAN": 1.03, "HISS": 1.18, "r²SCAN": 0.63}, {"member": "N_C–v_Si", "note": "It lies on the hexagonal site of C and the quasi-cubic site of Si. Its own record has further notes.", "r²SCAN": 1.03}, {"member": "O_C–v_Si", "note": "It lies on the hexagonal site of C and the quasi-cubic site of Si.", "DD-r²SCAN": 2.13, "HISS": 2.29, "r²SCAN": 1.62}, {"member": "v_Si–O_i", "note": "It lies on the hexagonal site of Si. Its own record has further notes. The search for starts, in HSE06 or r²SCAN, met a state well under its own lowest v_Si–O_i(0), at this charge or another, in which the host had rearranged further or another defect had formed. That state wasn't taken as a start.", "DD-r²SCAN": 2.22, "HISS": 2.44}, {"member": "F_C–v_Si", "note": "It lies on the hexagonal site of C and the quasi-cubic site of Si. Its own record has further notes.", "DD-r²SCAN": 2.22, "HISS": 2.4}, {"member": "v_Si–F_i", "note": "It lies on the hexagonal site of Si. Its own record has further notes.", "DD-r²SCAN": 2.08, "HISS": 2.34, "r²SCAN": 1.44}, {"member": "Al_Si–v_Si", "note": "It lies on the hexagonal site of Si and the quasi-cubic site of Si. Its own record has further notes. The search for starts, in HSE06 or r²SCAN, met a state well under its own lowest Al_Si–v_Si(0), at this charge or another, in which the host had rearranged further or another defect had formed. That state wasn't taken as a start. The search for starts, in HSE06 or r²SCAN, met a state well under its own lowest Al_Si–v_Si(-1), at this charge or another, in which the host had rearranged further or another defect had formed. That state wasn't taken as a start.", "DD-r²SCAN": 0.62, "HISS": 0.72, "r²SCAN": 0.33}, {"member": "S_C–v_Si", "note": "It lies on the hexagonal site of C and the quasi-cubic site of Si. Its own record has further notes.", "DD-r²SCAN": 2.02}, {"member": "Cl_C–v_Si", "note": "It lies on the hexagonal site of C and the quasi-cubic site of Si. Its own record has further notes.", "HISS": 2.3, "r²SCAN": 1.57}, {"member": "Sc_Si–v_Si", "note": "It lies on the quasi-cubic site of Si and the quasi-cubic site of Si. Its own record has further notes. The search for starts, in HSE06 or r²SCAN, met a state well under its own lowest Sc_Si–v_Si(0), at this charge or another, in which the host had rearranged further or another defect had formed. That state wasn't taken as a start. The search for starts, in HSE06 or r²SCAN, met a state well under its own lowest Sc_Si–v_Si(-1), at this charge or another, in which the host had rearranged further or another defect had formed. That state wasn't taken as a start.", "DD-r²SCAN": 1.32, "HISS": 1.48, "r²SCAN": 0.81}, {"member": "Ti_Si–v_Si", "note": "It lies on the hexagonal site of Si and the quasi-cubic site of Si. Its own record has further notes. The search for starts, in HSE06 or r²SCAN, met a state well under its own lowest Ti_Si–v_Si(0), at this charge or another, in which the host had rearranged further or another defect had formed. That state wasn't taken as a start. The search for starts, in HSE06 or r²SCAN, met a state well under its own lowest Ti_Si–v_Si(-1), at this charge or another, in which the host had rearranged further or another defect had formed. That state wasn't taken as a start.", "DD-r²SCAN": 1.2, "HISS": 1.44, "r²SCAN": 0.63}, {"member": "V_Si–v_Si", "note": "It lies on the hexagonal site of Si and the quasi-cubic site of Si. Its own record has further notes. The search for starts, in HSE06 or r²SCAN, met a state well under its own lowest V_Si–v_Si(0), at this charge or another, in which the host had rearranged further or another defect had formed. That state wasn't taken as a start.", "DD-r²SCAN": 1.78, "r²SCAN": 1.16}, {"member": "Ga_Si–v_Si", "note": "It lies on the hexagonal site of Si and the hexagonal site of Si. Its own record has further notes. The search for starts, in HSE06 or r²SCAN, met a state well under its own lowest Ga_Si–v_Si(0), at this charge or another, in which the host had rearranged further or another defect had formed. That state wasn't taken as a start. The search for starts, in HSE06 or r²SCAN, met a state well under its own lowest Ga_Si–v_Si(-1), at this charge or another, in which the host had rearranged further or another defect had formed. That state wasn't taken as a start.", "DD-r²SCAN": 0.76, "HISS": 0.84}, {"member": "Ge_Si–v_Si", "note": "It lies on the hexagonal site of Si and the hexagonal site of Si. Its own record has further notes."}, {"member": "As_Si–v_Si", "note": "It lies on the hexagonal site of Si and the quasi-cubic site of Si. Its own record has further notes. The search for starts, in HSE06 or r²SCAN, met a state well under its own lowest As_Si–v_Si(0), at this charge or another, in which the host had rearranged further or another defect had formed. That state wasn't taken as a start.", "DD-r²SCAN": 2.08, "r²SCAN": 1.52}]}, {"quantity": "the mean of the two charges' relaxation energies, in eV", "methods_and_checks": ["DFT, in supercells of 120 to 224 sites, with the screened hybrid HSE06, r²SCAN with 1/ε∞ of exact exchange (DD-r²SCAN), the middle-range hybrid HISS and plain r²SCAN. Each has its own band edges and its own curves, along the line between the two charges' minima. A small v is a vacancy. These missed their lab check: 20 in HSE06, mostly in GaN, were too large by 0.17 eV on average (53% of their mean), as an offset and not a factor, though changes within a host were good to 28%."], "members": [{"member": "v_Si", "note": "It lies on the hexagonal site of Si. Its own record has further notes.", "r²SCAN": 0.22}, {"member": "v_C–v_Si", "note": "It lies on the hexagonal site of Si and the quasi-cubic site of C. Its own record has further notes.", "HISS": 0.41}, {"member": "v_Si–v_Si", "note": "It lies on the quasi-cubic site of Si and the quasi-cubic site of Si. Its own record has further notes. In HSE06, DD-r²SCAN, HISS and r²SCAN v_Si–v_Si(-1) changes its electronic state on the way to the conduction band, probably as its remaining hole hops to the carrier's atom."}, {"member": "v_Si–H_i", "note": "It lies on the hexagonal site of Si. Its own record has further notes. In HISS v_Si–H_i(-1) changes its electronic state on the way to the conduction band, probably as its remaining hole hops to the carrier's atom.", "DD-r²SCAN": 0.28}, {"member": "B_Si–v_Si", "note": "It lies on the hexagonal site of Si and the hexagonal site of Si. Its own record has further notes.", "HISS": 0.73}, {"member": "N_C–v_Si", "note": "It lies on the hexagonal site of C and the quasi-cubic site of Si. Its own record has further notes. In HISS N_C–v_Si(-1) changes its electronic state on the way to the conduction band, probably as its remaining hole hops to the carrier's atom."}, {"member": "O_C–v_Si", "note": "It lies on the hexagonal site of C and the quasi-cubic site of Si.", "HISS": 0.41}, {"member": "v_Si–O_i", "note": "It lies on the hexagonal site of Si. Its own record has further notes. In HSE06, DD-r²SCAN, HISS and r²SCAN v_Si–O_i(-1) changes its electronic state on the way to the conduction band, probably as its remaining hole hops to the carrier's atom.", "HISS": 0.6}, {"member": "F_C–v_Si", "note": "It lies on the hexagonal site of C and the quasi-cubic site of Si. Its own record has further notes."}, {"member": "v_Si–F_i", "note": "It lies on the hexagonal site of Si. Its own record has further notes. In HSE06, DD-r²SCAN and HISS v_Si–F_i(-1) changes its electronic state on the way to the conduction band, probably as its remaining hole hops to the carrier's atom."}, {"member": "Al_Si–v_Si", "note": "It lies on the hexagonal site of Si and the quasi-cubic site of Si. Its own record has further notes."}, {"member": "S_C–v_Si", "note": "It lies on the hexagonal site of C and the quasi-cubic site of Si. Its own record has further notes.", "r²SCAN": 0.28}, {"member": "Cl_C–v_Si", "note": "It lies on the hexagonal site of C and the quasi-cubic site of Si. Its own record has further notes.", "DD-r²SCAN": 0.41, "HISS": 0.47}, {"member": "Sc_Si–v_Si", "note": "It lies on the quasi-cubic site of Si and the quasi-cubic site of Si. Its own record has further notes.", "DD-r²SCAN": 0.47}, {"member": "Ti_Si–v_Si", "note": "It lies on the hexagonal site of Si and the quasi-cubic site of Si. Its own record has further notes.", "r²SCAN": 0.22}, {"member": "V_Si–v_Si", "note": "It lies on the hexagonal site of Si and the quasi-cubic site of Si. Its own record has further notes.", "DD-r²SCAN": 0.27}, {"member": "Ga_Si–v_Si", "note": "It lies on the hexagonal site of Si and the hexagonal site of Si. Its own record has further notes.", "r²SCAN": 0.22}, {"member": "Ge_Si–v_Si", "note": "It lies on the hexagonal site of Si and the hexagonal site of Si. Its own record has further notes.", "r²SCAN": 0.22}, {"member": "As_Si–v_Si", "note": "It lies on the hexagonal site of Si and the quasi-cubic site of Si. Its own record has further notes.", "HISS": 0.39}]}, {"quantity": "the classical barrier to capturing an electron, in eV, where the level is in the gap and the curves give one under 2.5", "methods_and_checks": ["DFT, in supercells of 120 to 224 sites, with the screened hybrid HSE06, r²SCAN with 1/ε∞ of exact exchange (DD-r²SCAN), the middle-range hybrid HISS and plain r²SCAN. Each has its own band edges and its own curves, along the line between the two charges' minima. A small v is a vacancy. These missed their lab check: half of 16 in HSE06 were 0.12 to 2.3 eV where the measured activation energy is under 0.09, so a high one doesn't show that the real capture is slow."], "members": [{"member": "v_Si", "note": "It lies on the hexagonal site of Si. Its own record has further notes. HSE06's is over 2.5."}, {"member": "v_C–v_Si", "note": "It lies on the hexagonal site of Si and the quasi-cubic site of C. Its own record has further notes. HSE06's, DD-r²SCAN's, HISS's and r²SCAN's rest on an extended curve."}, {"member": "v_Si–v_Si", "note": "It lies on the quasi-cubic site of Si and the quasi-cubic site of Si. Its own record has further notes. HSE06's is 0.6 to 0.9, by whether the extension is straight or follows the carrier's eigenvalue. DD-r²SCAN's and HISS's rest on an extended curve. In HSE06, DD-r²SCAN and HISS v_Si–v_Si(-1) changes its electronic state on the way to the conduction band, probably as its remaining hole hops to the carrier's atom.", "DD-r²SCAN": 0.98}, {"member": "v_Si–H_i", "note": "It lies on the hexagonal site of Si. Its own record has further notes."}, {"member": "B_Si–v_Si", "note": "It lies on the hexagonal site of Si and the hexagonal site of Si. Its own record has further notes. HSE06's, DD-r²SCAN's, HISS's and r²SCAN's rest on an extended curve."}, {"member": "N_C–v_Si", "note": "It lies on the hexagonal site of C and the quasi-cubic site of Si. Its own record has further notes."}, {"member": "O_C–v_Si", "note": "It lies on the hexagonal site of C and the quasi-cubic site of Si. HSE06's, DD-r²SCAN's, HISS's and r²SCAN's rest on an extended curve."}, {"member": "v_Si–O_i", "note": "It lies on the hexagonal site of Si. Its own record has further notes. HSE06's is 0.3 to 0.5, by where the extension begins. DD-r²SCAN's and HISS's rest on an extended curve. In HSE06, DD-r²SCAN and HISS v_Si–O_i(-1) changes its electronic state on the way to the conduction band, probably as its remaining hole hops to the carrier's atom."}, {"member": "F_C–v_Si", "note": "It lies on the hexagonal site of C and the quasi-cubic site of Si. Its own record has further notes."}, {"member": "v_Si–F_i", "note": "It lies on the hexagonal site of Si. Its own record has further notes. HSE06's is 0.6 to 1.2, by whether the extension is straight or follows the carrier's eigenvalue, whose 0.6 is usually the nearer. In HSE06 v_Si–F_i(-1) changes its electronic state on the way to the conduction band, probably as its remaining hole hops to the carrier's atom."}, {"member": "Al_Si–v_Si", "note": "It lies on the hexagonal site of Si and the quasi-cubic site of Si. Its own record has further notes."}, {"member": "S_C–v_Si", "note": "It lies on the hexagonal site of C and the quasi-cubic site of Si. Its own record has further notes. HSE06's is not found, as the level stops moving. DD-r²SCAN's and HISS's rest on an extended curve. In HSE06 the carrier moves to other atoms on the way to the conduction band, and the curves follow it."}, {"member": "Cl_C–v_Si", "note": "It lies on the hexagonal site of C and the quasi-cubic site of Si. Its own record has further notes."}, {"member": "Sc_Si–v_Si", "note": "It lies on the quasi-cubic site of Si and the quasi-cubic site of Si. Its own record has further notes. HSE06's is not found, as too few points count."}, {"member": "Ti_Si–v_Si", "note": "It lies on the hexagonal site of Si and the quasi-cubic site of Si. Its own record has further notes. HSE06's is over 2.5."}, {"member": "V_Si–v_Si", "note": "It lies on the hexagonal site of Si and the quasi-cubic site of Si. Its own record has further notes. HSE06's rests on an extended curve."}, {"member": "Ga_Si–v_Si", "note": "It lies on the hexagonal site of Si and the hexagonal site of Si. Its own record has further notes. HSE06's is over 2.5."}, {"member": "Ge_Si–v_Si", "note": "It lies on the hexagonal site of Si and the hexagonal site of Si. Its own record has further notes. HSE06's is over 2.5."}, {"member": "As_Si–v_Si", "note": "It lies on the hexagonal site of Si and the quasi-cubic site of Si. Its own record has further notes. DD-r²SCAN's and r²SCAN's rest on an extended curve."}]}, {"quantity": "the classical barrier to capturing a hole, in eV, where the level is in the gap and the curves give one under 2.5", "methods_and_checks": ["DFT, in supercells of 120 to 224 sites, with the screened hybrid HSE06, r²SCAN with 1/ε∞ of exact exchange (DD-r²SCAN), the middle-range hybrid HISS and plain r²SCAN. Each has its own band edges and its own curves, along the line between the two charges' minima. A small v is a vacancy. These missed their lab check: half of 16 in HSE06 were 0.12 to 2.3 eV where the measured activation energy is under 0.09, so a high one doesn't show that the real capture is slow."], "members": [{"member": "v_Si", "note": "It lies on the hexagonal site of Si. Its own record has further notes."}, {"member": "v_C–v_Si", "note": "It lies on the hexagonal site of Si and the quasi-cubic site of C. Its own record has further notes. HSE06's is over 2.5."}, {"member": "v_Si–v_Si", "note": "It lies on the quasi-cubic site of Si and the quasi-cubic site of Si. Its own record has further notes. HSE06's, DD-r²SCAN's, HISS's and r²SCAN's rest on an extended curve.", "HISS": 1.9}, {"member": "v_Si–H_i", "note": "It lies on the hexagonal site of Si. Its own record has further notes."}, {"member": "B_Si–v_Si", "note": "It lies on the hexagonal site of Si and the hexagonal site of Si. Its own record has further notes. HSE06's, HISS's and r²SCAN's rest on an extended curve."}, {"member": "N_C–v_Si", "note": "It lies on the hexagonal site of C and the quasi-cubic site of Si. Its own record has further notes."}, {"member": "O_C–v_Si", "note": "It lies on the hexagonal site of C and the quasi-cubic site of Si. HSE06's is over 2.5."}, {"member": "v_Si–O_i", "note": "It lies on the hexagonal site of Si. Its own record has further notes. HSE06's, HISS's and r²SCAN's rest on an extended curve."}, {"member": "F_C–v_Si", "note": "It lies on the hexagonal site of C and the quasi-cubic site of Si. Its own record has further notes. HSE06's is 2.1 to over 2.5, by where the extension begins. HISS's rests on an extended curve. In HSE06 the range of the hole's barrier includes an extension from a point at which two orbitals seem to mix, which tends to be too high."}, {"member": "v_Si–F_i", "note": "It lies on the hexagonal site of Si. Its own record has further notes. HSE06's and DD-r²SCAN's rest on an extended curve."}, {"member": "Al_Si–v_Si", "note": "It lies on the hexagonal site of Si and the quasi-cubic site of Si. Its own record has further notes."}, {"member": "S_C–v_Si", "note": "It lies on the hexagonal site of C and the quasi-cubic site of Si. Its own record has further notes. HSE06's is over 2.5. HISS's and r²SCAN's rest on an extended curve. In HSE06 the carrier moves to other atoms on the way to the valence band, and the curves follow it."}, {"member": "Cl_C–v_Si", "note": "It lies on the hexagonal site of C and the quasi-cubic site of Si. Its own record has further notes. HSE06's is 1.7 to over 2.5, by where the extension begins. DD-r²SCAN's, HISS's and r²SCAN's rest on an extended curve. In HSE06 the range of the hole's barrier includes an extension from a point at which two orbitals seem to mix, which tends to be too high."}, {"member": "Sc_Si–v_Si", "note": "It lies on the quasi-cubic site of Si and the quasi-cubic site of Si. Its own record has further notes. HSE06's, DD-r²SCAN's, HISS's and r²SCAN's rest on an extended curve."}, {"member": "Ti_Si–v_Si", "note": "It lies on the hexagonal site of Si and the quasi-cubic site of Si. Its own record has further notes."}, {"member": "V_Si–v_Si", "note": "It lies on the hexagonal site of Si and the quasi-cubic site of Si. Its own record has further notes."}, {"member": "Ga_Si–v_Si", "note": "It lies on the hexagonal site of Si and the hexagonal site of Si. Its own record has further notes.", "r²SCAN": 0.09}, {"member": "Ge_Si–v_Si", "note": "It lies on the hexagonal site of Si and the hexagonal site of Si. Its own record has further notes."}, {"member": "As_Si–v_Si", "note": "It lies on the hexagonal site of Si and the quasi-cubic site of Si. Its own record has further notes."}]}]}